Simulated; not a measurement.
{"material": "amorphous Si₆₆B₃₄ oxide", "nominal_atomic_percent": {"B": 12.01, "O": 64.66, "Si": 23.32}, "how_its_cells_were_made": "The learned potential PET-MAD-S 1.6 cooled 6 melts of about 100 atoms (starting temperature 4200 to 4500 K) at 120 K/ps, with its pressure corrected to DFT's, to 45% of their starting temperature, and then to 300 K in a few ps. VASP, in r²SCAN+rVV10 without spin, then relaxed each glass's atoms and volume at 0 K. Springs kept the hot anions from pairing. So fast a quench leaves more disorder than a real glass has, and the composition may really crystallise or unmix.", "caution": "Some of these results are doubtful; see the notes after them.", "cells": 6, "density": {"method": "The volume that VASP's r²SCAN+rVV10 gave after the learned potential's quench.", "known_error": "It was 4% from the measured density (root mean square) in 45 oxide glasses and dense films.", "g_per_cm3": 2.08}, "thermal_conductivity": {"method": "Calculated by the harmonic theory of Allen and Feldman, in r²SCAN+rVV10 without spin, by our plane-wave PAW DFT code. That relaxed each cell's atoms again at its volume, to 0.003 eV/Å, and found its force constants by perturbation theory, at 500 eV and Γ. They were interpolated to 4×4×4 wavevectors, with the long-ranged forces of the Born charges. A mode's diffusivity sums its couplings to the others by the heat flux, and we gave that sum's delta function a Gaussian's standard deviation of 1.7 meV, which is four spacings of the lower half of the modes. The modes have Bose–Einstein statistics, and the structure is frozen at every temperature. Anharmonicity, the long free paths of sound waves, any electrons' heat and a film's interfaces are left out.", "known_error": "It usually reads low, and it failed its check on films. For about 55 bulk oxide glasses at room temperature, it gave a median 0.8 of the measured value, and 0.65 to 1.1 for eight in ten. About a quarter of those were measured as diffusivities, which we multiplied by our own heat capacities. For 19 oxide and nitride films the median was 0.8 too, but that range was 0.5 to 1.6, and it predicted the changes between one laboratory's films no better than assuming none. In–Zn and In–Ga–Zn oxides read 0.45 to 0.75, and no oxide of Hf or Zr could be checked. Other temperatures are nearly unchecked, and the cold values can be much lower still, as Si₃N₄'s was at 100 K.", "numerical_tests": "In tests on three to fourteen oxide cells each, other k-points, a higher cutoff or HSE06 moved the value at 300 K by under 2%. Twice the atoms moved Al₂O₃'s by 2%, and SiO₂'s by −1 ± 8%. VASP's force constants, with our own sum, agreed within 3% in two cells.", "cautions": ["Some of these results are doubtful; see the notes after them."], "at_300_k_w_per_m_k": 0.785, "its_standard_error_over_the_cells": 0.03, "by_cell_at_300_k_w_per_m_k": {"1": 0.849, "2": 0.811, "3": 0.699, "4": 0.683, "5": 0.821, "6": 0.85}, "thermal_diffusivity_at_300_k_mm2_per_s": 0.489, "by_temperature_w_per_m_k": {"100 K": 0.395, "150 K": 0.541, "200 K": 0.646, "250 K": 0.725, "300 K": 0.785, "400 K": 0.872, "500 K": 0.929, "600 K": 0.968}, "notes_on_the_results": {"cautions": ["In cell 2, some interpolated modes away from Γ are imaginary, and are left out."]}}, "minimum_thermal_conductivity": {"method": "Cahill and Pohl's formula, for comparison, with the speeds of sound from Voigt's averages of VASP's r²SCAN+rVV10 elastic constants. For those a learned potential proposed how the ions follow a strain.", "known_error": "For about 75 oxides and nitrides, the value at 300 K was a median 1.0 times the measured one, and 0.7 to 1.6 for eight in ten. Such cells' Young's moduli average about a fifth under the measured ones, so the speeds are probably a tenth low.", "longitudinal_and_transverse_speeds_km_per_s": [5.22, 3.03], "at_300_k_w_per_m_k": 0.94, "at_high_temperature_w_per_m_k": 1.1}, "thermodynamics": {"method": "Our harmonic sums over the same r²SCAN+rVV10 modes of our DFT code, at constant volume.", "known_error": "They weren't checked against measurements. They leave out anharmonicity, expansion, the glass transition and the configurational entropy.", "heat_capacity_j_per_g_k": {"100 K": 0.286, "150 K": 0.435, "200 K": 0.564, "250 K": 0.675, "300 K": 0.771, "400 K": 0.924, "500 K": 1.03, "600 K": 1.11}, "vibrational_entropy_at_300_k_j_per_k_and_mole_of_atoms": 14.0, "zero_point_energy_mev_per_atom": 113.0}, "vibrations": {"method": "Our sums over the same harmonic r²SCAN+rVV10 modes and Allen–Feldman diffusivities of our DFT code, with the cells pooled. A participation ratio is 1 where all atoms share a mode's energy equally.", "known_error": "They weren't checked against measurements. In four cells of various glasses, VASP's wavenumbers agreed within about 5 cm⁻¹ (root mean square). So small a cell describes the lowest band poorly, and overstates a localised mode's participation ratio.", "columns": ["per cent of the modes", "their mean diffusivity in mm²/s", "per cent of the conductivity at 300 K", "their mean participation ratio at Γ", "per cent of the infrared intensity at Γ, by the Born charges of every cell"], "by_wavenumber_per_cm": {"0 to 100": [7.6, 0.798, 21.9, 0.47, 0.0], "100 to 200": [10.4, 0.669, 24.2, 0.45, 0.1], "200 to 300": [10.1, 0.565, 18.5, 0.44, 0.4], "300 to 400": [11.1, 0.452, 14.6, 0.46, 2.3], "400 to 500": [10.2, 0.332, 8.6, 0.42, 6.9], "500 to 600": [5.5, 0.278, 3.2, 0.37, 2.6], "600 to 700": [7.0, 0.307, 3.7, 0.26, 3.1], "700 to 800": [5.9, 0.308, 2.5, 0.3, 2.8], "800 to 900": [5.5, 0.15, 0.9, 0.22, 4.2], "900 to 1000": [4.7, 0.09, 0.4, 0.15, 7.4], "1000 to 1100": [6.0, 0.128, 0.4, 0.15, 24.4], "1100 to 1200": [6.4, 0.23, 0.7, 0.2, 16.6], "1200 to 1300": [2.4, 0.121, 0.1, 0.09, 5.1], "1300 to 1400": [3.6, 0.259, 0.2, 0.11, 15.8], "1400 to 1500": [3.1, 0.271, 0.1, 0.12, 7.5], "1500 to 1600": [0.3, 0.133, 0.0, 0.03, 0.8], "2000 to 2100": [0.1, 0.015, 0.0, 0.02, 0.2]}}, "dielectric_response": {"method": "Perturbation theory in r²SCAN+rVV10 by our DFT code, on a shifted 2×2×2 mesh, with the ions' part from the harmonic modes at Γ. One soft mode can dominate that part in a cell, so these are medians over every cell.", "known_error": "These weren't themselves checked against measurements. In 356 oxide cells both constants were a median 2% above those of a method in VASP, whose static constant erred by about 25% against measured oxides. That one was 1.6 to 1.8 times too high for five of nine films with much La or Zr, and only 0.4 to 0.6 of the four highest measured constants, those of Nb₂O₅, SrTa₂O₆, LaLuO₃ and a bismuth borate.", "electronic_dielectric_constant": 2.11, "static_dielectric_constant": 3.57, "mean_born_charges_e": {"B": 2.25, "O": -1.57, "Si": 3.23}}, "notes_on_the_results": {"caution": ["In these cells, as last relaxed in r²SCAN+rVV10 by our DFT code, boron has only two neighbours within 2 Å at 1 of 72 sites. The learned potential's fast quench often leaves such atoms, which a real glass needn't have. In r²SCAN+rVV10, cells with them typically have a harmonic mode at 1,800 to 2,100 cm⁻¹, which cells without them lack."]}, "run_times": ["r²SCAN+rVV10 relaxation, perturbation theory with a field and Allen–Feldman sums in our DFT code, 6 runs (99 to 102 atoms): 292 to 811 s each on 16 vCPUs (AMD EPYC)."]}